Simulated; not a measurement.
{"formula": "Fe7Ni2", "space_group": "P-3m1", "property": "magnetocrystalline anisotropy and orbital moments", "method": {"name": "r²SCAN with spin–orbit coupling, in the projected form, by second variation, summed by tetrahedra", "program": "dft", "known_error": "On 20 ferromagnetic metals in our tests, given their measured structures and orders, it had the measured easy direction for 16 and the anisotropy constant within a factor of two for 10, but another order can reverse its sign. r²SCAN has no unique form for spins that can tilt. On 60 random magnets with small cells, in the DFT code but with smearing, older PAW data and coarser k-meshes, the spin–orbit part in its multicollinear form, which we trust less, differed from the projected form's by a median of 21%, and had the other sign for 6. In the projected form, second variation came within 10% of self-consistent runs for 56 of the 58 of those that had both."}, "notes": ["These values belong to the calculated collinear order, which may well not be the real one, and another order would have others.", "The anisotropy field is 2K/M, the magnetic hardness is √(K/μ₀M²), and the bound on the energy product is for a coercivity as large as that field.", "The anisotropy is for 0 K, and includes the dipolar energy. We haven't tested the orbital moments against measurements.", "An element's sites are numbered as they come in the structure.", "The remaining notes are on the crystal's structure and ground state.", "r²SCAN puts the magnetic metals Cr, Fe and Co too low in energy beside many of their compounds, so one that has been made can seem unstable, most of all where that element is among its competing phases.", "r²SCAN can give a metal moments that are too large, or that the real one lacks, and can choose the wrong order."], "values": {"anisotropy_constant_MJ_per_m3": 0.11, "anisotropy_energy_meV_per_magnetic_atom": 0.0077, "easy_axis": "c", "direction_is_clear_of_the_k_point_error": true, "anisotropy_field_T": 0.11, "magnetic_hardness_parameter": 0.15, "bound_on_the_energy_product_kJ_per_m3": 203, "spin_magnetisation_T": 2.39, "orbital_moments_μB": {"spins along c": {"Fe1": 0.04, "Fe2": 0.051, "Fe3": 0.05, "Fe4": 0.047, "Ni": 0.069}, "spins along a": {"Fe1": 0.039, "Fe2": 0.051, "Fe3": 0.055, "Fe4": 0.045, "Ni": 0.067}}}, "structure": {"cell": {"a": 4.035, "c": 7.409}, "sites": [["Fe", "1a", 0, 0, 0], ["Fe", "2c", 0, 0, 0.3336], ["Fe", "2d", "1/3", "2/3", 0.1104], ["Fe", "2d", "1/3", "2/3", 0.4446], ["Ni", "2d", "1/3", "2/3", 0.7794]], "relaxed_in": "r²SCAN", "starting_structure": "a calculated one from the Open Quantum Materials Database"}, "ground_state": {"method": "r²SCAN", "program": "dft", "energy_above_hull_meV_per_atom": 24, "magnetic_order": "ferromagnetic"}, "notes_on_the_results": {"notes": ["Spin–orbit coupling is added to the collinear state by second variation. In r²SCAN the spin moments within atomic spheres are Fe1 2.58, Fe2 3.00, Fe3 3.02, Fe4 2.79, Ni 1.08 μB. The magnetic atoms are taken to be those of Fe1, Fe2, Fe3, Fe4 and Ni.", "The easy axis is c. Spins at right angles to it, along a, cost 0.0077 meV per magnetic atom more, so K = 0.106 MJ/m³, to within about 0.022 from the k-points and how they are summed.", "In meV per magnetic atom, the energy along a less that along c is made of +0.0053 from spin–orbit coupling in second variation with smearing, +0.0023 from removing the smearing and +0.0001 from the dipolar fields between the atoms (without a sample's shape). Half the change in each element's spin–orbit energy is Fe −0.0025, Ni +0.0076. That splits what two elements cause together equally between them, and would add up to the first part if second order were exact.", "Orbital moments are means over a site's atoms, projected on orthogonalised (Löwdin) atomic orbitals, in second variation, and positive where parallel to the atom's spin.", "The dipolar part is summed over the spin density of the run without spin–orbit coupling. It leaves out each atom's field on itself, taking an atom to be all the points that lie nearest to it. With touching spheres as the atoms, it would be +0.0000 meV per magnetic atom, in place of +0.0001.", "In its projected form, r²SCAN sees the spin density only along the direction that is being tested, so a tilt of the spins away from that direction has no exchange field.", "The finest k-mesh has 3,240 points. The directions' energies are summed on it by tetrahedra, which have no smearing but converge more slowly with the k-mesh. The density, the spin and orbital moments and the elements' shares have a Gaussian smearing of 0.1 eV. The PAW data and the cutoff, of 561 eV, are the defaults of the DFT code."]}, "run_times": {"this_property": ["r²SCAN single point (9 atoms, 405 k-points, spin-polarised): 21 s on 4 vCPUs (Intel Xeon).", "NumPy and SciPy, dipolar sum over the spin density: 6 s on 4 vCPUs (Intel Xeon).", "r²SCAN single point with force-theorem magnetic anisotropy, continued from the converged state (9 atoms, 405 k-points, 3,240-point k-mesh for the non-self-consistent bands, spin-polarised): 3.8 min on 4 vCPUs (Intel Xeon).", "Together these used 17 vCPU-minutes."]}}